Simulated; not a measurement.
{"formula": "VAsTe4", "space_group": "C2/m", "property": "Bader charges", "method": {"name": "r²SCAN+rVV10, with Bader's analysis of the density", "program": "our DFT code", "known_error": "In our tests on over 100 crystals, our DFT code's and VASP's mean charges of an element differed by 0.01 e in the median, and by about 0.3 e at most, in perchlorates, where our DFT code's match a calculation with all the electrons."}, "notes": ["Sites are numbered by element in the order of the structure's list, and are given only where an element's atoms differ by 0.05 e or more.", "A Bader charge is not an oxidation state: in a salt it's usually smaller, and in an alloy it also counts how the atoms share the space.", "Our own script averages the atoms' charges, and gives any maximum of the density on a bond between two like atoms of a non-metal or metalloid to those atoms.", "Electrons between the atoms, as in an electride, count as an atom's unless the density has a maximum there.", "The values leave out spin–orbit coupling.", "The remaining notes are on the crystal's structure and ground state.", "r²SCAN+rVV10 can give a metal moments that are too large, or that the real one lacks, and can choose the wrong order."], "caution": "The crystal's structure or ground state is in some doubt; see the notes after the results.", "values": {"mean_charges_e": {"V": 1.14, "As": 0.12, "Te": -0.32}, "charges_of_unlike_sites_e": {"Te1": -0.22, "Te2": -0.41}, "mean_basin_volumes_Å3": {"V": 11.6, "As": 18.9, "Te": 34.6}}, "structure": {"cell": {"a": 13.496, "b": 3.55, "c": 7.125, "beta": 98.47}, "sites": [["V", "2a", 0, 0, 0], ["As", "2d", 0, 0.5, 0.5], ["Te", "4i", 0.1253, 0, 0.3411], ["Te", "4i", 0.3781, 0, 0.1407]], "relaxed_in": "r²SCAN+rVV10", "starting_structure": "a calculated one from the Alexandria database"}, "ground_state": {"method": "r²SCAN+rVV10", "program": "our DFT code", "energy_above_hull_meV_per_atom": 89, "magnetic_order": "ferromagnetic", "kind_of_order_is_decided_in_this_method": false}, "notes_on_the_results": {"notes": ["The remaining notes are on the crystal's structure and ground state.", "The magnetic order is undecided, since the lowest states are too close to rank with confidence."]}, "run_times": {"this_property": ["Our DFT code, r²SCAN+rVV10 single point with Bader charges (6 atoms, 640 k-points, spin-polarised): 49 s on 16 vCPUs (AMD EPYC)."]}}